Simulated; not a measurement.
{"formula": "Ta3Ni2Si", "space_group": "Fd-3m", "property": "surface energy and work function", "of": {"face": "(1 0 0)", "termination": "half a plane of Si, with 2 Ni at 0.47 Å beneath it as cut"}, "method": {"name": "r²SCAN on a slab", "program": "dft", "known_error": "In our r²SCAN tests, work functions were 0.2 eV too low on average and up to 0.7 (37 faces of 16 crystals), and five elements' mean surface energies within 21% of measurement; compounds' are untested."}, "notes": ["The slab has no spin, so any moment that Ni would take up at the face is left out.", "The surface stress is rough: in our test on one face of a metal, it went from 0.8 to 1.9 N/m with the mesh and the thickness.", "The cut leaves half of one plane on each side, and a face that ends in a whole plane can have very different values.", "The cut breaks 19.4 Ta–Ni (2.66 to 2.72 Å), 19.4 Ta–Ta (2.88 to 3.19 Å), 9.7 Ni–Si (2.40 Å) and 9.7 Ta–Si (2.74 Å) bonds per nm², for the two new faces together.", "The slab is bare and stoichiometric. A learned potential (PET-OMat) chose its cut and starting positions, from which r²SCAN relaxed it. A reconstruction may have been missed, and no other thickness was tried.", "The values leave out spin–orbit coupling."], "structure": {"origin_choice": 2, "cell": {"a": 11.115}, "sites": [["Ta", "48f", 0.4222, 0.125, 0.125], ["Ni", "32e", 0.2074, 0.2074, 0.2074], ["Si", "16c", 0, 0, 0]], "relaxed_in": "r²SCAN", "starting_structure": "a calculated one from the Materials Project", "slab": {"atoms": 96, "thickness_A": 11.1, "surface_cell": {"a": 7.86, "b": 15.72, "gamma": 90.0}}}, "values": {"surface_energy_J_per_m2": 2.86, "work_function_eV": 4.8, "tensile_surface_stress_averaged_over_directions_N_per_m": 3.5, "outer_atoms_move_out_from_slab_middle_A": {"Si": -0.2}}, "ground_state": {"method": "r²SCAN", "program": "dft", "energy_above_hull_meV_per_atom": 84, "magnetic_order": "none"}, "notes_on_the_results": {"notes": ["Another cut of this face gives 2.88 J/m², as the mean of its two sides."]}, "run_times": {"this_property": ["The learned potential PET-OMat, first guess at the structure, which DFT may not use (24 atoms): 9 s on 4 vCPUs (AMD EPYC).", "The learned potential PET-OMat, screening and relaxations of candidate slabs, 4 runs: from 97 s to 4.0 min (both of those: at most 112 atoms, 1 face) on 16 vCPUs, summing to 11 min.", "r²SCAN relaxation in a fixed cell, 6 runs (cell with vacuum): from 35 s (48 atoms, 25 k-points, 5 steps) to 4.7 min (96 atoms, 15 k-points, 8 steps) on 16 vCPUs, summing to 12 min.", "r²SCAN single point, 11 runs: from 26 s (48 atoms, 49 k-points, cell with vacuum) to 5.4 min (96 atoms, 28 k-points, cell with vacuum) on 16 vCPUs, summing to 17 min.", "Together these used 11 vCPU-hours.", "These runs were for 6 cuts of its faces together."]}}